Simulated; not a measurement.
{"formula": "Ta2Ni3Se8", "space_group": "Pbam", "property": "electric field gradients and quadrupole couplings", "method": {"name": "r²SCAN", "program": "our DFT code", "known_error": "In our tests on 74 crystals, 83 quadrupole couplings of various elements lay typically 10% from the measured ones, and within 25% four times in five, though small ones can be far off."}, "notes": ["The gradients are for atoms at rest. Vzz is the tensor's principal value of largest size. A coupling is the size of eQVzz/h, for the isotope's tabulated quadrupole moment Q (Stone, IAEA, INDC(NDS)-0833, 2021). A site's number counts its element's sites in the structure's order.", "Spin–orbit coupling is left out, which can move the gradients at and beside Ta. In our tests it moved some heavy elements' by next to nothing, and Bi's in Bi₂Se₃ by over half."], "caution": "Some of these results are doubtful; see the notes after them.", "structure": {"cell": {"a": 10.811, "b": 14.972, "c": 3.47}, "sites": [["Ni", "2a", 0, 0, 0], ["Ni", "4g", 0.1502, 0.2718, 0], ["Ta", "4h", 0.19, 0.8743, 0.5], ["Se", "4g", 0.0145, 0.8445, 0], ["Se", "4g", 0.2145, 0.0013, 0], ["Se", "4h", 0.075, 0.3638, 0.5], ["Se", "4h", 0.2308, 0.7081, 0.5]], "relaxed_in": "r²SCAN", "starting_structure": "a calculated one from the Materials Project"}, "values": {"sites": {"Ni1": {"Vzz_1e21_V_per_m2": -11.1, "asymmetry": 0.24, "Vzz_axis": "along c", "isotope": "61Ni", "quadrupole_coupling_size_MHz": 43.6, "highest_NQR_line_MHz": 22.0}, "Ni2": {"Vzz_1e21_V_per_m2": -6.04, "asymmetry": 0.59, "Vzz_axis": "towards a neighbouring Se", "isotope": "61Ni", "quadrupole_coupling_size_MHz": 23.7, "highest_NQR_line_MHz": 12.5}, "Ta": {"Vzz_1e21_V_per_m2": -15.8, "asymmetry": 0.24, "isotope": "181Ta", "quadrupole_coupling_size_MHz": 1213, "highest_NQR_line_MHz": 258}, "Se1": {"Vzz_1e21_V_per_m2": 9.61, "asymmetry": 0.83}, "Se2": {"Vzz_1e21_V_per_m2": 11.7, "asymmetry": 0.22}, "Se3": {"Vzz_1e21_V_per_m2": -12.7, "asymmetry": 0.54}, "Se4": {"Vzz_1e21_V_per_m2": -15.0, "asymmetry": 0.28}}}, "ground_state": {"method": "r²SCAN", "program": "our DFT code", "energy_above_hull_meV_per_atom": 0, "magnetic_order": "none"}, "notes_on_the_results": {"notes": ["By Löwdin's projections, Ni1's d orbitals hold 8.84 electrons, and dxy + dx²−y² − (dxz + dyz)/2 − dz² is −0.62, with z along the axis of Vzz; Ni2's d orbitals hold 8.75 electrons, and dxy + dx²−y² − (dxz + dyz)/2 − dz² is −0.31, with z along the axis of Vzz. These counts move charge from anions to cations, so they compare only between sites with like neighbours, and to about 0.03 electron. A positive imbalance makes Vzz more positive, but uneven p orbitals, which aren't counted, often outweigh it.", "The gradient at Ni1 and Ni2 is less sure than the known error says. In our repeats of gradients over 0.3 × 10²¹ V/m² that passed our other checks, our DFT code's and VASP's sizes differed by over a quarter at 17 of 48 sites of Ni and 12 of 44 of Ir, against 4% of all others.", "Where the asymmetry is near 1, Vzz's sign and axis say little.", "The remaining notes are on the crystal's structure and ground state.", "At its size, the gap in r²SCAN is typically 20 to 40% too narrow, by our tests, and can be under half the real one."]}, "run_times": {"this_property": ["Our DFT code, r²SCAN single point with electric field gradients (26 atoms, 72 k-points): 21 s on 16 vCPUs (AMD EPYC).", "Our DFT code, r²SCAN single point (26 atoms, 72 k-points): 47 s on 16 vCPUs (AMD EPYC).", "Together these used 18 vCPU-minutes."]}}